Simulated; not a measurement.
{"material": "amorphous SiO₂/largely crystalline HfO₂ with an oxide layer of 75% B and 25% Nb", "family": "dipole layers between amorphous silica and largely crystalline hafnia", "design": {"dopant": "Nb", "codopant": "B", "share": 75}, "added_cations_1e14_per_cm2": {"B": 5.44, "Nb": 1.81}, "method": "Learned potentials made this structure. NEP89 quenched the two films, and PET-MAD relaxed them, and then, with every mass set to 25 u, melted the middle of the stack at 5000 K, held it at 3200 K for 4.5 ps, cooled it to 1400 K in 9 ps and then to 100 K, and relaxed it. r²SCAN at 500 eV (PAW, Γ point, dipole correction) then relaxed it for up to 12 steps, towards 0.12 eV/Å. Atoms tagged 0 stayed where the potentials put them, and those tagged 2 moved as one body. The undoped stacks' and crystalline oxides' values were calculated beforehand in the DFT code, with the same PAW files. A threshold shift is the vacuum step of a blank, which is the same stack with a layer of HfO₂, less this stack's.", "check_against_measurements": "This method missed its check: for six elements, differences between mean shifts were 0.32 V off, where 0.25 was allowed and predicting no change gives 0.44. That supports a large change's direction, and not its size. The other quantities are unchecked. No measured shift was compared for B. No measured shift was compared for Nb.", "limits": "There is no silicon channel, gate metal or fixed charge, and the layer was put at the interface by hand. The potentials have no explicit long-range electrostatics. PET-MAD's energies favour large dipoles more than r²SCAN's do, so it probably exaggerates differences between layers. The slab's free faces can set its gap. The melt's height is fixed by an assumed volume for each oxide, which the added thickness mostly repeats.", "note": "This is one small glass. Its step scatters from glass to glass by 0.6 to 1.2 V, depending on the layer, so only the mean of many is a prediction. A state's shares are as the DFT code divides it among the atoms, and another division would give other shares.", "zero_of_the_shifts": "The blank only adds HfO₂ to HfO₂, which should shift nothing, yet its vacuum step lies 0.26 ± 0.05 V from that of the stack with no layer, for an unknown cause. So the zero of these shifts is unsure by about that much, and those from the blank were mostly more negative than the measured ones. This layer's mean shift is negative from the blank and positive from the stack with no layer, so the calculation doesn't show which way it moves a threshold.", "threshold_shift_of_all_cells_V": {"mean": -0.099, "standard_error": 0.079, "cells": 126, "mean_from_the_stack_with_no_layer": 0.168}, "r2SCAN": {"vacuum_step_hafnia_less_silica_eV": -1.208, "slab_gap_eV": 3.805, "highest_filled_state_shares": {"O": 0.95, "Si": 0.0, "Hf": 0.05, "Nb": 0.0, "B": 0.0}, "lowest_empty_state_shares": {"O": 0.34, "Si": 0.0, "Hf": 0.11, "Nb": 0.53, "B": 0.02}, "threshold_shift_V": -0.621, "largest_force_left_eV_per_angstrom": 0.111, "dopants": {"B": {"effective_coordination_number": 2.95, "oxygen_bond_angstrom": 1.371, "share_of_its_oxygens_on_Si": 0.38, "share_of_its_oxygens_on_Hf": 0.5}, "Nb": {"effective_coordination_number": 4.33, "oxygen_bond_angstrom": 1.899, "share_of_its_oxygens_on_Si": 0.2, "share_of_its_oxygens_on_Hf": 0.7}}, "Si_O_Si_bridges": 43, "oxygens_on_one_Si": 10, "O_O_bonds": 0}, "structure_from_the_learned_potentials": {"cell_angstrom": [10.5, 10.5, 29.0], "elements": "O O Si O O Si O O O O Si Si O Si O O Si Si Si O Si O O O Si Si O O O O Si Si O O O O Si O O O O O Si O Si Si O Si O O O O Si O O O O O O O O Si O Si Si Si O O Si O O O O O Hf O O O O O O Hf Hf Hf Hf O Hf Hf O O O O O O O Hf O Hf O O O O O O Hf O Hf Hf O O Hf O Hf O O O O O Hf Hf Hf O O Hf O O O Hf O O O Hf Hf O O Hf O O O O Hf Hf O O Nb O O B O O O B O O B B O Nb O O O O B O O B", "tags": "1001110011011110011100101001010001101000000101000011000101100111111101012112212121111221111122222121122112221122212211111111222211122122121122221111111111111111111111", "positions_angstrom": [[8.325, 7.669, 12.269], [4.109, 6.675, 7.462], [1.584, 4.051, 7.986], [7.28, 9.856, 18.658], [7.439, 5.894, 10.709], [1.005, 4.807, 11.055], [2.352, 7.379, 5.709], [8.678, 5.124, 7.603], [1.164, 3.307, 11.69], [8.796, 3.38, 9.694], [1.629, 8.667, 6.43], [8.568, 6.114, 11.836], [9.955, 4.353, 14.887], [1.746, 8.808, 9.618], [5.139, 0.133, 10.228], [1.655, 8.47, 8.056], [7.398, 9.168, 8.519], [1.518, 0.82, 14.424], [6.22, 0.462, 11.416], [2.151, 5.636, 11.816], [3.836, 0.393, 6.287], [2.869, 3.189, 7.518], [3.399, 7.474, 13.018], [0.127, 3.354, 7.821], [3.249, 6.779, 11.565], [7.943, 5.652, 6.239], [7.91, 9.407, 5.419], [0.244, 8.997, 10.205], [6.96, 10.434, 7.598], [2.507, 10.193, 9.79], [5.672, 6.67, 7.882], [6.789, 10.482, 5.978], [5.194, 10.15, 5.737], [1.378, 2.86, 19.116], [1.997, 1.232, 12.928], [5.534, 3.272, 6.644], [9.552, 9.995, 10.602], [0.074, 8.82, 5.942], [6.182, 8.06, 8.578], [6.534, 6.389, 6.551], [7.602, 4.289, 5.366], [2.514, 9.981, 6.035], [3.943, 3.288, 6.288], [3.215, 1.942, 10.475], [9.007, 8.393, 6.144], [2.499, 2.4, 11.904], [3.984, 0.674, 7.893], [2.973, 6.073, 6.456], [8.116, 2.613, 7.269], [3.692, 1.853, 5.533], [9.889, 1.054, 10.319], [1.514, 4.582, 9.533], [9.042, 3.619, 8.117], [3.614, 4.779, 5.634], [7.008, 1.477, 5.333], [4.695, 6.237, 11.048], [8.846, 6.849, 5.592], [2.61, 7.733, 10.434], [10.062, 5.592, 11.302], [8.65, 8.45, 7.743], [5.913, 5.393, 8.85], [3.748, 0.665, 9.543], [7.363, 1.405, 10.761], [8.778, 2.177, 10.779], [5.257, 3.051, 12.609], [5.939, 5.336, 10.503], [8.148, 5.233, 13.109], [5.823, 3.907, 11.322], [7.038, 2.917, 6.103], [8.133, 9.558, 9.88], [1.665, 5.462, 7.207], [5.508, 1.45, 12.485], [0.465, 5.966, 23.66], [9.487, 4.173, 17.693], [2.646, 4.277, 19.585], [8.105, 7.707, 21.652], [5.385, 0.712, 21.847], [2.835, 0.375, 15.274], [8.149, 2.455, 23.606], [4.137, 9.332, 19.924], [0.46, 2.466, 23.666], [5.395, 9.372, 18.11], [2.567, 7.809, 19.574], [8.996, 5.684, 16.372], [5.163, 6.021, 18.351], [0.458, 9.469, 23.667], [6.857, 4.206, 23.233], [8.159, 7.833, 19.459], [9.349, 9.408, 20.02], [2.224, 1.244, 17.454], [3.655, 3.259, 12.696], [1.736, 4.3, 16.687], [8.105, 4.204, 21.648], [8.149, 9.452, 23.612], [5.384, 4.212, 21.843], [1.607, 7.717, 23.238], [0.134, 0.714, 21.85], [2.988, 0.55, 19.341], [2.855, 7.723, 21.651], [3.954, 2.553, 19.977], [7.381, 7.103, 15.321], [8.105, 0.704, 21.654], [5.384, 7.715, 21.845], [9.461, 2.476, 20.067], [5.432, 2.766, 18.346], [0.132, 7.716, 21.851], [4.269, 2.462, 22.132], [6.856, 7.707, 23.236], [8.352, 9.274, 15.64], [9.09, 9.863, 12.152], [1.605, 0.716, 23.241], [8.154, 5.951, 23.607], [9.52, 2.461, 22.135], [6.515, 4.619, 18.914], [5.708, 2.46, 23.66], [2.9, 9.468, 23.611], [6.159, 7.622, 19.07], [9.659, 1.077, 17.521], [8.39, 4.108, 19.481], [9.417, 0.414, 15.552], [0.595, 2.707, 17.296], [8.355, 1.797, 14.699], [3.526, 7.301, 17.814], [8.605, 0.725, 19.326], [2.856, 4.215, 21.647], [2.906, 5.967, 23.602], [2.903, 2.47, 23.609], [9.522, 5.961, 22.134], [1.653, 9.53, 19.43], [8.539, 6.997, 17.721], [3.96, 6.027, 20.086], [9.518, 9.464, 22.138], [6.854, 0.707, 23.238], [7.247, 2.239, 19.002], [5.712, 5.96, 23.657], [4.272, 5.963, 22.129], [9.038, 5.979, 20.049], [0.134, 4.211, 21.849], [1.62, 6.034, 18.864], [0.34, 6.628, 16.303], [1.61, 4.214, 23.236], [4.268, 9.464, 22.136], [5.707, 9.46, 23.664], [2.855, 0.721, 21.654], [2.021, 6.1, 16.774], [5.663, 2.893, 16.343], [6.055, 3.49, 13.986], [6.024, 6.621, 15.362], [9.04, 2.794, 12.244], [6.106, 8.82, 16.325], [6.736, 9.569, 12.143], [8.005, 8.999, 12.211], [4.944, 0.841, 18.478], [0.389, 10.162, 14.45], [2.853, 0.3, 16.633], [7.3, 8.458, 15.793], [5.621, 5.943, 16.433], [8.632, 3.568, 13.962], [3.465, 9.83, 17.332], [3.024, 6.543, 15.195], [7.508, 4.261, 15.596], [0.67, 1.906, 15.363], [6.315, 3.543, 15.387], [3.984, 4.324, 18.097], [5.244, 6.869, 14.279], [3.873, 6.956, 14.194]]}, "structure_after_r2SCAN": {"cell_angstrom": [10.5, 10.5, 29.0], "elements": "O O Si O O Si O O O O Si Si O Si O O Si Si Si O Si O O O Si Si O O O O Si Si O O O O Si O O O O O Si O Si Si O Si O O O O Si O O O O O O O O Si O Si Si Si O O Si O O O O O Hf O O O O O O Hf Hf Hf Hf O Hf Hf O O O O O O O Hf O Hf O O O O O O Hf O Hf Hf O O Hf O Hf O O O O O Hf Hf Hf O O Hf O O O Hf O O O Hf Hf O O Hf O O O O Hf Hf O O Nb O O B O O O B O O B B O Nb O O O O B O O B", "tags": "1001110011011110011100101001010001101000000101000011000101100111111101012112212121111221111122222121122112221122212211111111222211122122121122221111111111111111111111", "positions_angstrom": [[8.396, 7.694, 12.228], [4.109, 6.675, 7.462], [1.584, 4.051, 7.986], [7.544, 9.82, 18.433], [7.502, 5.92, 10.683], [1.092, 4.871, 11.04], [2.352, 7.379, 5.709], [8.678, 5.124, 7.603], [1.288, 3.388, 11.703], [8.768, 3.385, 9.677], [1.629, 8.667, 6.43], [8.654, 6.144, 11.788], [10.227, 4.283, 14.703], [1.782, 8.858, 9.602], [5.134, 0.112, 10.233], [1.655, 8.47, 8.056], [7.398, 9.168, 8.519], [1.758, 0.759, 14.219], [6.238, 0.45, 11.398], [2.224, 5.745, 11.77], [3.836, 0.393, 6.287], [2.869, 3.189, 7.518], [3.565, 7.61, 12.906], [0.127, 3.354, 7.821], [3.345, 6.861, 11.494], [7.943, 5.652, 6.239], [7.91, 9.407, 5.419], [0.285, 8.979, 10.218], [6.96, 10.434, 7.598], [2.477, 10.282, 9.783], [5.672, 6.67, 7.882], [6.789, 10.482, 5.978], [5.194, 10.15, 5.737], [1.652, 2.842, 18.858], [2.185, 1.21, 12.728], [5.534, 3.272, 6.644], [9.581, 9.975, 10.568], [0.074, 8.82, 5.942], [6.182, 8.06, 8.578], [6.534, 6.389, 6.551], [7.602, 4.289, 5.366], [2.514, 9.981, 6.035], [3.943, 3.288, 6.288], [3.319, 2.042, 10.382], [9.007, 8.393, 6.144], [2.631, 2.48, 11.825], [3.984, 0.674, 7.893], [2.973, 6.073, 6.456], [8.116, 2.613, 7.269], [3.692, 1.853, 5.533], [9.891, 1.022, 10.195], [1.567, 4.585, 9.522], [9.042, 3.619, 8.117], [3.614, 4.779, 5.634], [7.008, 1.477, 5.333], [4.77, 6.252, 11.022], [8.846, 6.849, 5.592], [2.727, 7.808, 10.356], [10.146, 5.647, 11.226], [8.65, 8.45, 7.743], [5.913, 5.393, 8.85], [3.768, 0.693, 9.53], [7.373, 1.378, 10.705], [8.793, 2.134, 10.694], [5.372, 3.073, 12.551], [6.007, 5.35, 10.483], [8.325, 5.222, 13.055], [5.917, 3.903, 11.249], [7.038, 2.917, 6.103], [8.153, 9.515, 9.878], [1.665, 5.462, 7.207], [5.567, 1.465, 12.464], [0.737, 5.927, 23.404], [9.758, 4.158, 17.464], [2.917, 4.249, 19.338], [8.377, 7.668, 21.396], [5.657, 0.673, 21.591], [3.099, 0.344, 15.036], [8.421, 2.416, 23.35], [4.403, 9.285, 19.675], [0.732, 2.427, 23.409], [5.667, 9.333, 17.878], [2.844, 7.776, 19.328], [9.274, 5.673, 16.135], [5.435, 5.98, 18.089], [0.73, 9.429, 23.411], [7.129, 4.167, 22.977], [8.427, 7.805, 19.218], [9.63, 9.37, 19.764], [2.48, 1.2, 17.217], [3.775, 3.32, 12.651], [2.008, 4.249, 16.423], [8.377, 4.165, 21.392], [8.421, 9.413, 23.356], [5.656, 4.172, 21.587], [1.879, 7.678, 22.982], [0.406, 0.675, 21.593], [3.261, 0.514, 19.091], [3.127, 7.684, 21.395], [4.217, 2.525, 19.734], [7.632, 7.068, 15.1], [8.377, 0.664, 21.397], [5.656, 7.676, 21.589], [9.742, 2.44, 19.811], [5.701, 2.729, 18.147], [0.404, 7.677, 21.595], [4.541, 2.423, 21.876], [7.128, 7.668, 22.98], [8.613, 9.228, 15.433], [9.121, 9.906, 12.124], [1.877, 0.677, 22.985], [8.426, 5.912, 23.35], [9.792, 2.422, 21.879], [6.786, 4.585, 18.661], [5.98, 2.421, 23.404], [3.172, 9.429, 23.355], [6.434, 7.573, 18.823], [9.918, 1.038, 17.292], [8.657, 4.069, 19.235], [9.672, 0.356, 15.343], [0.844, 2.676, 17.059], [8.567, 1.757, 14.584], [3.81, 7.267, 17.576], [8.873, 0.687, 19.088], [3.128, 4.175, 21.391], [3.178, 5.928, 23.346], [3.175, 2.43, 23.353], [9.794, 5.921, 21.878], [1.932, 9.495, 19.171], [8.824, 6.978, 17.48], [4.24, 5.986, 19.831], [9.79, 9.424, 21.882], [7.126, 0.668, 22.982], [7.517, 2.206, 18.785], [5.984, 5.921, 23.401], [4.544, 5.924, 21.873], [9.309, 5.942, 19.8], [0.406, 4.172, 21.593], [1.894, 6.007, 18.618], [0.622, 6.597, 16.07], [1.882, 4.175, 22.98], [4.54, 9.425, 21.88], [5.979, 9.42, 23.408], [3.127, 0.682, 21.398], [2.293, 6.042, 16.546], [5.882, 2.858, 16.162], [6.243, 3.54, 13.859], [6.271, 6.612, 15.119], [9.163, 2.738, 12.13], [6.366, 8.788, 16.092], [6.773, 9.571, 12.13], [8.049, 9.015, 12.18], [5.22, 0.803, 18.256], [0.648, 10.09, 14.242], [3.122, 0.268, 16.395], [7.557, 8.415, 15.57], [5.871, 5.889, 16.162], [8.848, 3.521, 13.841], [3.752, 9.803, 17.086], [3.291, 6.531, 15.0], [7.758, 4.204, 15.474], [0.917, 1.85, 15.147], [6.541, 3.542, 15.24], [4.245, 4.295, 17.852], [5.479, 6.943, 14.06], [4.108, 7.03, 14.021]]}, "run_times": ["melt and quench of 2 cells with the learned potential PET-MAD, 64 runs (166 atoms): 2,622 to 7,358 s each on 4 vCPUs (AMD EPYC, Intel Xeon).", "r²SCAN relaxation, 128 runs (166 atoms): 108 to 1,376 s each on 16 vCPUs (AMD EPYC, Intel Xeon).", "HSE06 single point, 4 runs (166 atoms): 600 to 848 s each on 16 vCPUs (AMD EPYC, Intel Xeon)."]}